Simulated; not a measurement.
{"formula": "K4MgF5", "space_group": "I4/m", "property": "relaxed structure and formation energy", "method": {"name": "r²SCAN", "program": "dft", "known_error": "On oxides and halides in our tests, it missed measured formation enthalpies by 0.07 eV per atom and volumes by 1% on average. Its competing phases and elements may have used any of our builds. Put on one zero, their energies agreed within 0.13 meV per atom in nine of ten, but about one magnetic run in fifty ended in another state."}, "notes": ["A learned potential took the relaxation's first steps, and DFT finished it. No distortion of lower symmetry was looked for, except any that an order of spins or orbitals brings, so the crystal may be unstable against one.", "The hull is built from a list of measured and predicted phases of these elements, in the same method. Most of those were relaxed by a learned potential and then loosely by DFT, which in a few left the potential's cell as it was.", "The states at the Fermi level are averaged over about 0.1 eV.", "A label such as F1 counts that element's sites, in the structure's order.", "The formation energy is relative to bcc K, hcp Mg and F₂ molecules.", "Our list of phases has no other structure of this formula, so none was compared.", "Without a U, r²SCAN can turn an insulating oxide or halide with moments into a metal.", "r²SCAN can give a metal moments that are too large, or that the real one lacks, and can choose the wrong order."], "caution": "Some of these results are doubtful; see the notes after them.", "structure": {"cell": {"a": 9.965, "c": 3.974}, "sites": [["K", "8h", 0.2411, 0.414, 0], ["Mg", "2a", 0, 0, 0], ["F", "2b", 0, 0, 0.5], ["F", "8h", 0.0993, 0.1758, 0]], "relaxed_in": "r²SCAN", "before_relaxation": {"source": "a calculated one from the Alexandria database", "space_group": "I4/m", "cell": {"a": 10.121, "c": 4.04}, "sites": [["K", "8h", 0.2395, 0.4147, 0], ["Mg", "2a", 0, 0, 0], ["F", "2b", 0, 0, 0.5], ["F", "8h", 0.1008, 0.1753, 0]]}}, "values": {"formation_energy_eV_per_atom": -2.913, "energy_above_hull_meV_per_atom": 51, "cohesive_energy_eV_per_atom": 3.86, "band_gap_eV": 0.0, "states_at_fermi_level_per_eV_per_atom": 0.11, "unenhanced_sommerfeld_coefficient_mJ_per_K2_per_mol_of_atoms": 0.26, "density_g_per_cm3": 2.32, "volume_Å3_per_atom": 19.73, "magnetic_order": "ferromagnetic", "kind_of_order_is_decided_in_this_method": false, "net_moment_μB_per_formula_unit": 0.44, "dimensions_of_bonding": 3, "is_polar": false, "nearest_neighbours_Å": {"Mg–F": 1.99, "K–F": 2.7}, "neighbours": {"K": "6 F at 2.70 to 2.84 Å", "Mg": "6 F (2 at 1.99 and 4 at 2.01 Å) [MgF₆ octahedron]", "F1": "2 Mg at 1.99 Å (180° apart) and 4 K at 2.72 Å", "F2": "1 Mg at 2.01 Å and 5 K (2 at 2.70, 1 at 2.76 and 2 at 2.84 Å)"}, "shortest_distances_of_other_pairs_Å": {"K–Mg": 3.37, "K–K": 3.83, "Mg–Mg": 3.97}, "lowest_mixture_of_other_formulas": [{"formula": "K2MgF4", "space_group": "I4/mmm", "share_of_atoms": 0.7, "formation_energy_eV_per_atom": -3.397, "structure_is_from": "the Materials Project"}, {"formula": "KF", "space_group": "Fm-3m", "share_of_atoms": 0.2, "formation_energy_eV_per_atom": -2.929, "structure_is_from": "the Materials Project"}, {"formula": "K", "share_of_atoms": 0.1}], "energy_above_that_mixture_meV_per_atom": 51}, "notes_on_the_results": {"notes": ["Through its 6 F, Mg shares corners with 2 Mg (Mg–F–Mg 180°). That count leaves out K.", "The relaxed crystal is itself among the listed phases, one from Alexandria.", "The magnetic order is undecided, since no order with opposed spins was tried.", "Its electrons could fill whole bands, but these overlap the next by at least 1.62 eV."]}, "run_times": {"relaxation_and_ground_state": ["The learned potential PET-MAD, first guess at the structure, which DFT may not use (10 atoms): 13 s on 4 vCPUs (Intel Xeon).", "r²SCAN single point, 4 runs (10 atoms): from 6 s (48 k-points, spin-polarised) to 10 s (80 k-points, spin-polarised, light settings) on 4 vCPUs, summing to 30 s.", "r²SCAN single point (10 atoms, 648 k-points, spin-polarised): 18 s on 16 vCPUs (Intel Xeon).", "r²SCAN relaxation (10 atoms, 192 k-points, spin-polarised, 5 steps): 21 s on 16 vCPUs (AMD EPYC).", "r²SCAN single point with band energies (10 atoms, 648 k-points, bands at 166 k-points, spin-polarised): 25 s on 16 vCPUs (Intel Xeon).", "Together these used 20 vCPU-minutes."]}}